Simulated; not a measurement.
{"material": "amorphous Ti₆₄B₃₀W₆", "family": "amorphous metals", "design": {"base": "Ti", "second": "W", "second_percent": 6, "third": "B", "third_percent": 30, "fourth": null, "fourth_percent": 0}, "nominal_atomic_percent": {"B": 30.0, "Ti": 64.0, "W": 6.0}, "method": "One cell of this glass, which learned potentials quenched from the melt and DFT then relaxed. One cell's values scatter about the glass's. So fast a quench leaves more disorder than a real glass has, and the composition may really crystallise or unmix. VASP then calculated the cells in r²SCAN at one k-point, without spin. A cell counts as relaxed if no force is over 0.15 eV/Å. For the moduli, our DFT code relaxed the atoms of this cell further, to a tolerance of 0.01 eV/Å, in r²SCAN at one k-point, at VASP's volume and with spin treated as in VASP. No atom moved by more than 0.03 Å. Our DFT code then relaxed the atoms again under each of six strains, at ±1%. A cell gives no moduli if an atom then moves by over 0.15 Å. One k-point is coarse for a metal, so a finer mesh could move the moduli either way. The moduli are Voigt's averages, an upper bound. Neighbours are counted within the mean of their solid-angle shells (but within 0.4 Å of the sum of their covalent radii for a pair of B or P with B, Si, P or Ge), and their means are over the atoms. The mean bond length averages each kind of bond's median. The formation energy is from the elements' crystals and molecules, whose runs had their own cutoff and k-meshes, with no correction.", "check_against_measurements": {"summary": "Against measurements on amorphous metals, this method's mean error, and its root-mean-square error in a change, were: density 3% high and 9% (31 cases); Young's modulus 9% low and 17% (58 cases, and 2 with no value). Over amorphous materials of all sorts, they were 1% high and 2% for 50 bond lengths, and 1% high and 13% for 53 coordination numbers. No formation energy or thermal conductivity was compared. Magnetisations were compared almost only for alloys rich in Fe, Co and Ni. The spins start parallel, so a dilute alloy can keep a moment here and really be no ferromagnet, as Co₄₅Y₅₅ did, with 0.12 T. Moduli for which DFT relaxed the atoms under strain, as here, weren't compared with measurements. In those that were, a learned potential proposed how the atoms shift, which relaxes them less fully, and so gives stiffer values. So this record's method is probably further below measured moduli, on average, than that comparison shows.", "properties": {"density": {"bar": "missed, with an error in a change of 9%, against a bar of 5.5% and 80% for predicting no change", "least_change_taken_as_resolved": "10%"}, "Young's modulus": {"bar": "unchecked", "least_change_taken_as_resolved": "22%"}}}, "atoms_in_the_cell": {"B": 30, "Ti": 64, "W": 6}, "density_g_per_cm3": 5.504, "youngs_modulus_gpa": 153.655, "mean_coordination": 11.6, "mean_bond_length_angstrom": 2.667, "formation_energy_ev_per_atom": -0.264, "bulk_modulus_gpa": 145.8, "shear_modulus_gpa": 58.011, "failures": [], "structure_from_the_learned_potential": {"cubic_cell_side_angstrom": 11.1, "positions_angstrom": {"B": [[8.667, 4.416, 4.117], [7.989, 7.792, 0.977], [0.484, 3.579, 8.455], [0.278, 9.074, 4.48], [3.163, 3.933, 2.347], [1.533, 4.604, 1.871], [9.929, 0.111, 10.503], [5.354, 1.281, 5.062], [5.377, 5.791, 10.696], [2.372, 6.306, 9.834], [3.528, 4.031, 7.105], [9.5, 7.962, 0.168], [8.57, 7.129, 7.661], [7.124, 2.546, 0.403], [4.935, 8.406, 5.64], [0.817, 1.524, 5.458], [8.688, 3.278, 0.063], [9.782, 0.382, 3.047], [3.562, 0.472, 7.865], [6.44, 2.244, 2.018], [4.658, 10.277, 2.122], [9.519, 4.061, 5.591], [3.233, 10.333, 3.176], [10.906, 7.569, 3.646], [7.841, 5.589, 7.989], [7.182, 5.173, 3.694], [2.947, 10.05, 7.249], [1.9, 3.14, 9.463], [6.17, 8.871, 9.207], [3.957, 8.499, 7.162]], "Ti": [[0.116, 9.502, 0.091], [7.855, 9.468, 7.806], [1.036, 4.003, 5.774], [6.847, 4.286, 9.818], [1.532, 2.784, 3.437], [5.342, 8.509, 0.243], [5.247, 10.325, 6.82], [11.004, 6.877, 9.89], [7.938, 3.358, 7.345], [1.527, 10.914, 9.178], [5.084, 2.248, 7.309], [9.742, 11.1, 8.256], [1.874, 8.146, 8.084], [3.107, 0.733, 5.506], [3.598, 6.433, 6.205], [10.749, 5.155, 3.791], [9.759, 9.273, 2.502], [8.174, 1.659, 9.626], [1.567, 8.75, 2.516], [0.766, 10.414, 6.435], [3.844, 3.46, 5.019], [10.158, 8.643, 8.677], [6.838, 9.188, 2.314], [8.079, 9.806, 10.682], [10.272, 5.559, 7.204], [9.898, 2.338, 4.082], [4.277, 1.551, 2.853], [7.391, 0.799, 6.341], [2.417, 5.82, 3.59], [3.432, 5.813, 0.897], [9.62, 10.843, 5.232], [2.239, 2.741, 0.647], [0.963, 7.004, 5.614], [9.076, 5.69, 0.568], [6.448, 6.179, 1.53], [6.206, 7.464, 7.238], [11.038, 2.02, 10.076], [5.78, 6.611, 4.539], [9.521, 4.267, 9.345], [1.024, 11.097, 3.738], [2.902, 10.816, 0.79], [0.352, 6.697, 1.51], [1.848, 5.29, 7.97], [3.875, 4.329, 9.394], [2.804, 9.04, 5.137], [9.713, 8.085, 5.783], [6.088, 0.239, 9.01], [8.737, 1.099, 1.174], [3.991, 9.758, 9.305], [2.452, 8.223, 10.944], [6.799, 3.16, 4.845], [5.154, 4.4, 3.028], [4.189, 8.043, 2.796], [7.367, 0.646, 3.517], [0.936, 4.761, 10.571], [7.551, 7.122, 9.802], [10.647, 3.474, 1.429], [5.682, 4.855, 6.938], [10.397, 2.251, 7.048], [5.867, 0.504, 0.643], [0.262, 0.804, 1.442], [8.618, 6.83, 3.153], [7.313, 8.945, 5.043], [5.044, 3.456, 0.603]], "W": [[2.195, 2.291, 7.52], [5.207, 10.288, 4.249], [4.313, 7.055, 9.146], [3.679, 1.552, 9.869], [7.934, 3.849, 2.127], [8.061, 5.845, 5.737]]}}, "structure_relaxed_by_dft": {"cubic_cell_side_angstrom": 11.066, "positions_angstrom": {"B": [[8.639, 4.416, 4.17], [7.975, 7.766, 1.006], [0.48, 3.551, 8.538], [0.275, 9.095, 4.488], [3.166, 3.966, 2.281], [1.542, 4.581, 1.85], [9.852, 0.077, 10.397], [5.378, 1.291, 5.062], [5.369, 5.712, 10.665], [2.353, 6.316, 9.754], [3.517, 4.035, 7.097], [9.446, 7.911, 0.126], [8.659, 7.088, 7.734], [7.104, 2.526, 0.444], [4.934, 8.386, 5.641], [0.91, 1.597, 5.428], [8.612, 3.266, 0.065], [9.718, 0.38, 3.028], [3.431, 0.479, 7.789], [6.38, 2.246, 2.001], [4.65, 10.216, 2.102], [9.544, 4.027, 5.572], [3.231, 10.291, 3.164], [10.797, 7.636, 3.64], [7.848, 5.559, 7.979], [7.176, 5.157, 3.713], [2.914, 9.987, 7.213], [1.9, 3.103, 9.478], [6.139, 8.825, 9.187], [3.944, 8.453, 7.155]], "Ti": [[0.061, 9.484, 0.121], [7.837, 9.426, 7.745], [1.057, 4.067, 5.65], [6.774, 4.152, 9.718], [1.597, 2.819, 3.434], [5.267, 8.561, 0.278], [5.201, 10.317, 6.824], [10.859, 6.784, 9.752], [7.986, 3.366, 7.325], [1.544, 10.832, 9.178], [5.033, 2.243, 7.361], [9.711, 0.003, 8.131], [1.864, 8.098, 8.018], [3.122, 0.727, 5.454], [3.557, 6.413, 6.214], [10.719, 5.114, 3.687], [9.661, 9.242, 2.401], [8.159, 1.585, 9.609], [1.529, 8.761, 2.511], [0.773, 10.484, 6.388], [3.86, 3.426, 5.026], [10.092, 8.659, 8.792], [6.791, 9.208, 2.316], [8.022, 9.747, 10.676], [10.275, 5.481, 7.153], [9.804, 2.342, 4.067], [4.278, 1.523, 2.833], [7.405, 0.818, 6.354], [2.466, 5.798, 3.581], [3.426, 5.859, 0.88], [9.507, 10.716, 5.144], [2.26, 2.654, 0.662], [0.962, 6.958, 5.503], [9.057, 5.659, 0.579], [6.361, 6.192, 1.586], [6.257, 7.454, 7.211], [11.026, 1.965, 10.034], [5.742, 6.547, 4.576], [9.491, 4.276, 9.335], [1.044, 0.072, 3.705], [2.935, 10.779, 0.747], [0.34, 6.758, 1.491], [1.819, 5.225, 7.922], [3.851, 4.342, 9.379], [2.793, 9.0, 5.128], [9.705, 8.072, 5.827], [6.14, 0.161, 8.98], [8.722, 1.07, 1.148], [3.97, 9.736, 9.25], [2.39, 8.232, 10.86], [6.742, 3.195, 4.883], [5.201, 4.336, 3.026], [4.193, 8.04, 2.867], [7.377, 0.667, 3.491], [0.963, 4.778, 10.586], [7.49, 7.047, 9.795], [10.618, 3.375, 1.391], [5.672, 4.868, 6.967], [10.428, 2.317, 7.047], [5.83, 0.536, 0.605], [0.264, 0.724, 1.423], [8.598, 6.823, 3.169], [7.275, 8.88, 5.017], [5.009, 3.495, 0.604]], "W": [[2.168, 2.318, 7.481], [5.191, 10.261, 4.26], [4.327, 7.052, 9.111], [3.682, 1.605, 9.783], [7.961, 3.776, 2.183], [8.059, 5.844, 5.752]]}}, "run_times": ["tight r²SCAN relaxation in our DFT code, 6 runs (100 atoms): 23 to 99 s each on 16 vCPUs (AMD EPYC, Intel Xeon).", "r²SCAN relaxations in our DFT code at a strain of each sign, 25 runs (100 atoms): 38 to 122 s each on 16 vCPUs (AMD EPYC, Intel Xeon)."]}